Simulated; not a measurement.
{"formula": "Yb3Cu4Si4", "space_group": "Immm", "property": "relaxed structure and formation energy", "method": {"name": "r²SCAN", "program": "our DFT code", "known_error": "On alloys and other crystals with few anions or none in our tests, it missed measured formation enthalpies by 0.05 eV per atom and volumes by 1.5% on average."}, "notes": ["A learned potential took the relaxation's first steps, and DFT finished it. No distortion of lower symmetry was looked for, except any that an order of spins or orbitals brings, so the crystal may be unstable against one.", "The values with spin–orbit coupling rest on a further run, with no atom moved and the spins started along c. All the others leave it out. In our tests on six compounds, our DFT code and VASP differed by 0.01 eV per atom on average in the coupling's effect on the formation energy.", "The hull is built from a list of measured and predicted phases of these elements, in the same method. Most of those were relaxed by a learned potential and then loosely by DFT, which in a few left the potential's cell as it was.", "In our tests the cohesive energies of 22 transition metals missed by 0.4 eV per atom on average, and a compound carries its elements' errors in proportion.", "The states at the Fermi level are averaged over about 0.1 eV.", "A label such as Yb1 counts that element's sites, in the structure's order.", "The formation energy is relative to fcc Yb, fcc Cu and diamond Si.", "Our list of phases has no other structure of this formula, so none was compared.", "r²SCAN binds trivalent Yb too weakly, by about 0.6 eV for each Yb atom beyond its usual error, and divalent YbCl₂ by 0.4, in our tests against measurement. It also puts Yb's filled 4f levels too high, which narrows the gap of a compound of divalent Yb or closes it.", "r²SCAN can give a metal moments that are too large, or that the real one lacks, and can choose the wrong order."], "caution": "Some of these results are doubtful; see the notes after them.", "values": {"formation_energy_eV_per_atom": -0.536, "energy_above_hull_meV_per_atom": 22, "cohesive_energy_eV_per_atom": 4.2, "band_gap_eV": 0.0, "states_at_fermi_level_per_eV_per_atom": 1.28, "unenhanced_sommerfeld_coefficient_mJ_per_K2_per_mol_of_atoms": 3.01, "density_g_per_cm3": 8.12, "volume_Å3_per_atom": 16.47, "magnetic_order": "ferrimagnetic", "kind_of_order_is_decided_in_this_method": false, "net_moment_μB_per_formula_unit": 0.93, "formation_energy_with_spin_orbit_eV_per_atom": -0.561, "band_gap_with_spin_orbit_eV": 0.0, "states_at_fermi_level_with_spin_orbit_per_eV_per_atom": 1.61, "dimensions_of_bonding": 3, "is_polar": false, "nearest_neighbours_Å": {"Si–Si": 2.38, "Cu–Si": 2.44, "Yb–Si": 2.92}, "neighbours": {"Yb1": "6 Si (4 at 2.92 and 2 at 2.94 Å) and 8 Cu at 3.32 Å", "Yb2": "6 Si (2 at 2.92 and 4 at 2.95 Å), 6 Cu (4 at 2.93 and 2 at 2.99 Å) and 1 Yb at 3.49 Å [2 more Si at 3.48 Å]", "Cu": "4 Si (1 at 2.44, 2 at 2.48 and 1 at 2.53 Å), 1 Cu at 2.49 Å and 5 Yb (2 at 2.93, 1 at 2.99 and 2 at 3.32 Å) [2 more Cu at 3.09 Å]", "Si1": "1 Si at 2.38 Å, 2 Cu at 2.44 Å and 6 Yb (2 at 2.92 and 4 at 2.95 Å)", "Si2": "6 Cu (4 at 2.48 and 2 at 2.53 Å) and 3 Yb (2 at 2.92 and 1 at 2.94 Å) [2 more Yb at 3.48 Å]"}, "lowest_mixture_of_other_formulas": [{"formula": "YbCuSi", "space_group": "P6_3/mmc", "share_of_atoms": 0.545, "formation_energy_eV_per_atom": -0.571, "structure_is_from": "the Materials Project"}, {"formula": "YbCu2Si2", "space_group": "I4/mmm", "share_of_atoms": 0.455, "formation_energy_eV_per_atom": -0.541, "structure_is_from": "the Materials Project"}], "energy_above_that_mixture_meV_per_atom": 22}, "structure": {"cell": {"a": 4.105, "b": 6.53, "c": 13.515}, "sites": [["Yb", "2a", 0, 0, 0], ["Yb", "4j", 0.5, 0, 0.3707], ["Cu", "8l", 0, 0.3096, 0.3303], ["Si", "4h", 0, 0.1819, 0.5], ["Si", "4i", 0, 0, 0.2173]], "relaxed_in": "r²SCAN", "before_relaxation": {"source": "a calculated one from the Materials Project", "space_group": "Immm", "cell": {"a": 4.165, "b": 6.574, "c": 13.554}, "sites": [["Yb", "2a", 0, 0, 0], ["Yb", "4j", 0.5, 0, 0.3678], ["Cu", "8l", 0, 0.3083, 0.3305], ["Si", "4h", 0, 0.178, 0.5], ["Si", "4i", 0, 0, 0.2182]]}}, "notes_on_the_results": {"notes": ["The relaxed crystal is itself among the listed phases, one from the Materials Project, and the Materials Project or the COD lists a sample in its space group.", "The magnetic order is undecided, since the runs disagree on how the lowest states rank.", "Spin–orbit coupling's change in the states at the Fermi level is so large that it may come from a sharp peak in the density of states, and is then unreliable.", "Spin–orbit coupling takes its largest spin moment from 0.43 to 0.27 μB."]}, "run_times": {"relaxation_and_ground_state": ["Our DFT code, r²SCAN single point, 6 runs (11 atoms): from 24 s (192 k-points, light settings) to 2.8 min (192 k-points, spin-polarised, light settings) on 4 vCPUs (AMD EPYC), summing to 11 min.", "Our DFT code, r²SCAN single point, 10 runs (spin-polarised): from 61 s to 21 min (both of those: 22 atoms, 120 k-points, light settings) on 16 vCPUs, summing to 67 min.", "Our DFT code, r²SCAN single point, 3 runs (22 atoms, spin-polarised): from 8.7 min (144 k-points, light settings) to 86 min (288 k-points) on 32 vCPUs, summing to 1.7 h.", "Our DFT code, r²SCAN relaxation (11 atoms, 192 k-points, spin-polarised, 7 steps): 5.9 min on 16 vCPUs (AMD EPYC).", "Our DFT code, r²SCAN single point, with its SCF unconverged (11 atoms, 240 k-points, spin-polarised, light settings): 3.8 min on 4 vCPUs (AMD EPYC).", "Our DFT code, r²SCAN single point, with its SCF unconverged (22 atoms, 288 k-points, spin-polarised): 12 min on 16 vCPUs (AMD EPYC).", "Our DFT code, r²SCAN single point with band energies, with its SCF unconverged (22 atoms, 288 k-points, bands at 211 k-points, spin-polarised): 8.3 min on 16 vCPUs (AMD EPYC).", "Our DFT code, r²SCAN single point with band energies (22 atoms, 288 k-points, bands at 211 k-points, spin-polarised): 33 min on 32 vCPUs (Intel Xeon).", "Our DFT code, r²SCAN single point with density of states (22 atoms, 4×4×4 k-mesh, 8×8×8 k-mesh for the density of states, spin-polarised): 19 min on 16 vCPUs (AMD EPYC).", "Our DFT code, r²SCAN+SOC single point with density of states, with its SCF unconverged (22 atoms, 4×4×4 k-mesh, 8×8×8 k-mesh for the density of states): 25 min on 16 vCPUs (AMD EPYC).", "Our DFT code, r²SCAN+SOC single point with density of states (22 atoms, 4×4×4 k-mesh, 8×8×8 k-mesh for the density of states): 56 min on 32 vCPUs (AMD EPYC).", "Together these used 140 vCPU-hours."]}}